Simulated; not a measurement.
{"formula": "Ba2SiTe2S2", "space_group": "P2_1/m", "property": "surface energy and band edges", "of": {"face": "(1 0 -1)", "termination": "Ba, with Te at 0.37 Å beneath it as cut"}, "method": {"name": "r²SCAN+rVV10 on a slab, with HSE06 for the band edges that are marked so", "program": "dft", "known_error": "In our tests on ten faces, ionisation energies were on average 0.4 eV off in HSE06 and 0.8 in r²SCAN, and up to 1.1 and 1.7 too low (MgO), and seven faces' affinities 0.3 and 0.4 eV off on average, and up to 0.9 and 1.2; the surface energy is untested."}, "notes": ["The slab is bare and stoichiometric. A learned potential (PET-OMat) chose its cut and starting positions, from which r²SCAN+rVV10 relaxed it, with its middle held. A reconstruction may have been missed.", "The remaining notes are on the crystal's structure and ground state.", "The gap in r²SCAN+rVV10 is typically 20 to 30% too narrow, by our tests.", "With spin–orbit coupling a gap in r²SCAN+rVV10 is usually too narrow, so it needn't be nearer the real one than the gap without."], "structure": {"cell": {"a": 7.223, "b": 6.99, "c": 9.173, "beta": 108.55}, "sites": [["Ba", "2e", 0.2069, 0.25, 0.0474], ["Ba", "2e", 0.2251, 0.25, 0.5578], ["Si", "2e", 0.7971, 0.25, 0.2035], ["Te", "2e", 0.6079, 0.25, 0.3906], ["Te", "2e", 0.6268, 0.25, 0.9188], ["S", "4f", 0.0148, 0.5082, 0.7459]], "relaxed_in": "r²SCAN+rVV10", "starting_structure": "a calculated one from the Open Quantum Materials Database", "slab": {"atoms": 42, "thickness_A": 19.4, "surface_cell": {"a": 6.99, "b": 9.7, "gamma": 90.0}}}, "values": {"surface_energy_J_per_m2": 0.33, "ionisation_energy_eV": 4.2, "electron_affinity_eV": 2.36, "ionisation_energy_hse06_eV": 4.43, "electron_affinity_hse06_eV": 2.14, "gap_at_face_eV": 1.85, "tensile_surface_stress_averaged_over_directions_N_per_m": 0.2, "outer_atoms_move_out_from_slab_middle_A": {"Ba": -0.25}}, "ground_state": {"method": "r²SCAN+rVV10", "program": "dft", "energy_above_hull_meV_per_atom": 0, "magnetic_order": "none"}, "notes_on_the_results": {"notes": ["The cut breaks 5.9 Ba–S (3.31 Å) and 5.9 Ba–Te (3.56 to 3.98 Å) bonds per nm², for the two new faces together.", "The values leave out spin–orbit coupling, which takes the crystal's gap from 1.85 to 1.74 eV, and can move both band edges."]}, "run_times": {"this_property": ["The learned potential PET-OMat, first guess at the structure, which DFT may not use (14 atoms): 14 s on 4 vCPUs (AMD EPYC).", "The learned potential PET-OMat, screening and relaxations of candidate slabs, 3 runs (at most 128 atoms): from 57 s (1 face) to 3.3 min (13 faces) on 16 vCPUs (AMD EPYC), summing to 5.2 min.", "r²SCAN+rVV10 relaxation in a fixed cell, 3 runs (cell with vacuum): from 49 s (28 atoms, 9 k-points, 5 steps) to 1.9 min (42 atoms, 6 k-points, 5 steps) on 4 vCPUs (Intel Xeon), summing to 3.8 min.", "r²SCAN+rVV10 relaxation in a fixed cell, 3 runs (cell with vacuum): from 61 s (42 atoms, 9 k-points, 4 steps) to 2.5 min (112 atoms, 3 k-points, 5 steps) on 16 vCPUs (Intel Xeon), summing to 5.4 min.", "r²SCAN+rVV10 single point, 6 runs: from 25 s (28 atoms, 9 k-points, cell with vacuum) to 70 s (42 atoms, 9 k-points, cell with vacuum) on 4 vCPUs, summing to 4.1 min.", "r²SCAN+rVV10 single point, 4 runs (cell with vacuum): from 22 s (42 atoms, 9 k-points) to 1.8 min (112 atoms, 3 k-points) on 16 vCPUs (Intel Xeon), summing to 3.6 min.", "r²SCAN+rVV10 single point, 2 runs (14 atoms): 7 s (36 k-points) and 10 s (3×3×3 k-mesh) on 4 vCPUs.", "r²SCAN+rVV10 single point with band energies, 3 runs (cell with vacuum): from 55 s (42 atoms, 9 k-points, bands at 16 k-points) to 7.2 min (112 atoms, 3 k-points, bands at 10 k-points) on 16 vCPUs (Intel Xeon), summing to 9.1 min.", "r²SCAN+rVV10 single point with band energies, 2 runs (14 atoms, bands at 1 k-point): 7 s (24 k-points) and 8 s (3×3×3 k-mesh) on 4 vCPUs.", "HSE06 single point, 4 runs: from 26 s (28 atoms, 4 k-points, cell with vacuum) to 6.0 min (70 atoms, 2 k-points, cell with vacuum) on 16 vCPUs, summing to 7.8 min.", "Together these used 8.9 vCPU-hours.", "These runs were for 3 cuts of its faces together."]}}